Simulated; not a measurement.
{"formula": "SiC", "space_group": "R3m", "property": "surface energy and band edges", "of": {"face": "(1 1 -2 0)", "termination": "SiC, with SiC at 1.54 Å beneath it as cut"}, "method": {"name": "r²SCAN on a slab, with HSE06 for the band edges that are marked so", "program": "dft", "known_error": "In our tests on ten faces, ionisation energies were on average 0.4 eV off in HSE06 and 0.8 in r²SCAN, and up to 1.1 and 1.7 too low (MgO), and seven faces' affinities 0.3 and 0.4 eV off on average, and up to 0.9 and 1.2; the surface energy is untested."}, "notes": ["The band edges are the crystal's own, and leave out the face's states in the gap.", "The cut breaks 14.9 Si–C (1.88 to 1.89 Å) bonds per nm², for the two new faces together.", "The slab is bare and stoichiometric. A learned potential (PET-OMat) chose its cut and starting positions, from which r²SCAN relaxed it, with its middle held. A reconstruction may have been missed.", "The remaining notes are on the crystal's structure and ground state.", "The gap in r²SCAN is typically 20 to 30% too narrow, by our tests."], "caution": "Some of these results are doubtful; see the notes after them.", "structure": {"cell": {"a": 3.079, "c": 52.864}, "sites": [["Si", "3a", 0, 0, 0], ["Si", "3a", 0, 0, 0.0953], ["Si", "3a", 0, 0, 0.2381], ["Si", "3a", 0, 0, 0.381], ["Si", "3a", 0, 0, 0.5238], ["Si", "3a", 0, 0, 0.6191], ["Si", "3a", 0, 0, 0.8095], ["C", "3a", 0, 0, 0.0357], ["C", "3a", 0, 0, 0.131], ["C", "3a", 0, 0, 0.2739], ["C", "3a", 0, 0, 0.4168], ["C", "3a", 0, 0, 0.5595], ["C", "3a", 0, 0, 0.6548], ["C", "3a", 0, 0, 0.8453]], "relaxed_in": "r²SCAN", "starting_structure": "a calculated one from the Materials Project", "slab": {"atoms": 154, "thickness_A": 16.9, "surface_cell": {"a": 5.33, "b": 17.71, "gamma": 84.2}}}, "values": {"surface_energy_J_per_m2": 3.1, "ionisation_energy_eV": 6.13, "electron_affinity_eV": 3.92, "ionisation_energy_hse06_eV": 6.5, "electron_affinity_hse06_eV": 3.77, "gap_at_face_eV": 1.0, "filled_surface_states_above_valence_top_eV": 0.46, "empty_surface_states_below_conduction_bottom_eV": 0.75, "tensile_surface_stress_averaged_over_directions_N_per_m": -1.1, "outer_atoms_move_out_from_slab_middle_A": {"Si": -0.24, "C": -0.02}}, "measured": ["Measured on SiC (4H, P63mc): electron affinity 3.7 eV (approximate).", "Measured on SiC (phase not stated): electron affinity 4 eV.", "Measured on SiC (4H, P63mc): electron affinity 3.8 eV (approximate value).", "Measured on SiC (phase not stated): ionisation energy 6.5 eV (approximate value).", "Measured on SiC (cubic, F-43m): ionisation energy 7 eV (photoemission threshold).", "Measured on SiC (phase not stated): ionisation energy 6.46 eV (p-type; sum of electron affinity and band gap).", "Measured on SiC (phase not stated): mean surface energy 2.8 J/m² (ceramic).", "Measured on SiC (hexagonal, P63mc): mean surface energy 3 J/m²."], "ground_state": {"method": "r²SCAN", "program": "dft", "energy_above_hull_meV_per_atom": 0, "magnetic_order": "none"}, "notes_on_the_results": {"notes": ["The face's states suggest that broken Si–C bonds are left dangling, and a face that rebonds can have a far lower energy and other band edges."]}, "run_times": {"this_property": ["The learned potential PET-OMat, first guess at the structure, which DFT may not use (14 atoms): 9 s on 4 vCPUs (AMD EPYC).", "The learned potential PET-OMat, screening and relaxations of candidate slabs, 4 runs (at most 128 atoms): from 31 s (1 face) to 7.1 min (13 faces) on 16 vCPUs, summing to 16 min.", "r²SCAN relaxation in a fixed cell, 8 runs (cell with vacuum): from 42 s (98 atoms, 4 k-points, 5 steps) to 10 min (168 atoms, 18 k-points, 8 steps) on 16 vCPUs (Intel Xeon), summing to 28 min.", "r²SCAN single point, 19 runs: from 13 s (28 atoms, 80 k-points) to 14 min (168 atoms, 36 k-points, cell with vacuum) on 16 vCPUs (Intel Xeon), summing to 51 min.", "r²SCAN single point, 5 runs: from 15 s (14 atoms, 98 k-points) to 45 s (14 atoms, 264 k-points) on 4 vCPUs (Intel Xeon), summing to 2.4 min.", "r²SCAN single point with band energies (154 atoms, 12 k-points, bands at 22 k-points, cell with vacuum): 4.0 min on 16 vCPUs (Intel Xeon).", "r²SCAN single point with band energies, 2 runs (14 atoms, bands at 1 k-point): 7 s (64 k-points) and 7 s (49 k-points) on 4 vCPUs (Intel Xeon).", "HSE06 single point with band energies (14 atoms, 64 k-points, bands at 1 k-point): 11 s on 16 vCPUs (Intel Xeon).", "HSE06 single point, 3 runs (cell with vacuum): from 3.9 min (98 atoms, 4 k-points) to 13 min (112 atoms, 8 k-points) on 16 vCPUs (Intel Xeon), summing to 22 min.", "Together these used 32 vCPU-hours.", "These runs were for 5 cuts of its faces together."]}}